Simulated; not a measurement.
{"material": "amorphous SiO₂/largely crystalline HfO₂ with an oxide layer of 75% Sr and 25% In", "family": "dipole layers between amorphous silica and largely crystalline hafnia", "design": {"dopant": "Sr", "codopant": "In", "share": 25}, "added_cations_1e14_per_cm2": {"In": 1.81, "Sr": 5.44}, "method": "Learned potentials made this structure. NEP89 quenched the two films, and PET-MAD relaxed them, and then, with every mass set to 25 u, melted the middle of the stack at 5000 K, held it at 3200 K for 4.5 ps, cooled it to 1400 K in 9 ps and then to 100 K, and relaxed it. r²SCAN at 500 eV (PAW, Γ point, dipole correction) then relaxed it for up to 12 steps, towards 0.12 eV/Å. Atoms tagged 0 stayed where the potentials put them, and those tagged 2 moved as one body. The undoped stacks' and crystalline oxides' values were calculated beforehand in the DFT code, with the same PAW files. A threshold shift is the vacuum step of a blank, which is the same stack with a layer of HfO₂, less this stack's.", "check_against_measurements": "This method missed its check: for six elements, differences between mean shifts were 0.32 V off, where 0.25 was allowed and predicting no change gives 0.44. That supports a large change's direction, and not its size. The other quantities are unchecked. No measured shift was compared for In. Measured with Sr alone, in other stacks: the most negative of five caps of unknown dose (Kirsch et al., Applied Physics Letters, 2008), whose shifts were 0.25 to 0.6 V in size (Sivasubramani et al., VLSI Symposium 2007).", "limits": "There is no silicon channel, gate metal or fixed charge, and the layer was put at the interface by hand. The potentials have no explicit long-range electrostatics. PET-MAD's energies favour large dipoles more than r²SCAN's do, so it probably exaggerates differences between layers. The slab's free faces can set its gap. The melt's height is fixed by an assumed volume for each oxide, which the added thickness mostly repeats.", "note": "This is one small glass. Its step scatters from glass to glass by 0.6 to 1.2 V, depending on the layer, so only the mean of many is a prediction. A state's shares are as the DFT code divides it among the atoms, and another division would give other shares.", "zero_of_the_shifts": "The blank only adds HfO₂ to HfO₂, which should shift nothing, yet its vacuum step lies 0.26 ± 0.05 V from that of the stack with no layer, for an unknown cause. So the zero of these shifts is unsure by about that much, and those from the blank were mostly more negative than the measured ones.", "threshold_shift_of_all_cells_V": {"mean": -1.067, "standard_error": 0.08, "cells": 127, "mean_from_the_stack_with_no_layer": -0.805}, "r2SCAN": {"vacuum_step_hafnia_less_silica_eV": -0.698, "slab_gap_eV": 2.885, "highest_filled_state_shares": {"Si": 0.04, "O": 0.95, "Hf": 0.0, "Sr": 0.01, "In": 0.0}, "lowest_empty_state_shares": {"Si": 0.07, "O": 0.58, "Hf": 0.04, "Sr": 0.07, "In": 0.23}, "threshold_shift_V": -0.675, "largest_force_left_eV_per_angstrom": 0.097, "dopants": {"In": {"effective_coordination_number": 3.91, "oxygen_bond_angstrom": 2.054, "share_of_its_oxygens_on_Si": 0.75, "share_of_its_oxygens_on_Hf": 0.25}, "Sr": {"effective_coordination_number": 4.87, "oxygen_bond_angstrom": 2.492, "share_of_its_oxygens_on_Si": 0.66, "share_of_its_oxygens_on_Hf": 0.48}}, "Si_O_Si_bridges": 41, "oxygens_on_one_Si": 14, "O_O_bonds": 0}, "structure_from_the_learned_potentials": {"cell_angstrom": [10.5, 10.5, 29.0], "elements": "Si Si Si O Si O Si O O O O Si Si Si Si O O Si O Si Si O O Si O Si O O Si O O Si O Si O Si Si O Si Si Si O O O O O O O O Si O O O O Si O O O O O O O O O O O O O O O O O O Hf Hf O O O O O O O O O Hf O O O O O O O O Hf O O O Hf O Hf O O Hf O Hf Hf Hf O O O Hf O O Hf Hf O O Hf O O Hf Hf O O O Hf Hf O O Hf Hf O Hf O O O O Hf Hf O O Hf O O O Sr O Sr O O In O Sr O Sr In O O O Sr Sr", "tags": "10111100011101110101110110100110100001000111000001010100100100000101011121111211211122212221211122121122112222222211222211212111121121211212122111111111111111111", "positions_angstrom": [[4.517, 7.2, 13.606], [4.583, 10.281, 6.149], [4.353, 5.847, 10.646], [9.779, 0.272, 12.234], [6.92, 8.655, 14.638], [8.291, 3.991, 10.147], [7.96, 3.932, 8.535], [3.571, 0.845, 5.391], [2.392, 4.998, 7.653], [4.35, 3.667, 13.687], [5.633, 6.522, 9.797], [8.633, 5.259, 11.197], [2.43, 1.911, 5.908], [3.146, 0.732, 11.399], [3.343, 3.703, 12.418], [2.809, 0.733, 9.823], [4.439, 0.126, 7.752], [0.837, 5.78, 12.864], [9.932, 1.533, 7.407], [7.027, 1.184, 14.412], [9.121, 10.224, 10.91], [4.377, 6.653, 12.074], [4.771, 2.489, 8.93], [1.938, 8.766, 13.002], [3.442, 8.44, 13.653], [3.667, 1.329, 8.553], [3.115, 6.315, 9.772], [2.744, 3.464, 5.48], [8.448, 7.494, 6.706], [1.064, 9.276, 14.275], [2.2, 10.02, 12.025], [3.612, 7.319, 6.436], [7.548, 9.919, 10.967], [7.721, 10.218, 5.967], [0.664, 5.128, 5.787], [2.115, 6.365, 8.484], [6.062, 6.389, 8.174], [5.934, 1.524, 15.559], [2.249, 4.91, 6.028], [8.604, 1.15, 8.261], [9.87, 1.815, 5.803], [2.082, 4.726, 12.673], [1.333, 7.336, 12.446], [8.73, 6.595, 10.256], [9.361, 3.34, 5.466], [0.924, 1.578, 5.339], [7.606, 2.42, 8.076], [9.434, 7.773, 7.984], [8.337, 8.736, 5.665], [9.871, 7.512, 9.5], [4.711, 6.505, 7.314], [2.735, 2.198, 12.123], [7.852, 10.403, 7.58], [9.977, 8.926, 10.272], [9.651, 4.77, 6.21], [9.295, 4.494, 7.782], [0.725, 6.626, 9.293], [6.132, 10.405, 5.622], [3.072, 6.178, 5.38], [10.106, 5.21, 11.944], [4.128, 8.732, 5.85], [7.008, 7.414, 7.4], [8.808, 6.131, 5.875], [6.715, 4.896, 8.164], [2.352, 7.602, 7.446], [6.043, 7.799, 13.511], [8.712, 0.802, 5.224], [4.689, 0.424, 11.63], [2.51, 1.845, 7.535], [9.056, 0.97, 9.775], [7.414, 5.246, 12.23], [8.397, 1.366, 15.288], [8.646, 1.7, 23.703], [3.435, 6.882, 19.613], [8.464, 10.437, 19.634], [6.805, 6.901, 18.084], [4.262, 7.201, 17.761], [8.616, 3.451, 21.748], [2.153, 8.5, 19.595], [9.147, 2.737, 17.594], [0.961, 8.686, 23.776], [1.79, 10.249, 17.895], [6.09, 3.308, 17.429], [9.733, 5.255, 20.152], [4.77, 5.188, 22.232], [8.65, 8.693, 23.712], [8.613, 10.44, 21.756], [0.64, 3.454, 18.841], [5.89, 3.442, 21.936], [3.4, 1.693, 23.715], [8.619, 6.95, 21.747], [4.667, 1.736, 20.138], [0.646, 6.945, 21.947], [2.475, 3.63, 19.75], [3.741, 3.533, 18.307], [9.566, 7.104, 18.191], [3.402, 8.684, 23.703], [7.36, 6.942, 23.329], [9.799, 1.559, 20.135], [10.026, 5.197, 22.234], [7.356, 4.728, 19.512], [1.075, 7.72, 16.724], [7.354, 3.446, 23.329], [3.367, 6.922, 21.755], [8.254, 6.68, 19.609], [3.236, 10.426, 19.498], [10.026, 8.692, 22.246], [3.36, 10.445, 21.758], [3.361, 3.433, 21.749], [3.4, 5.18, 23.709], [10.027, 1.694, 22.241], [0.959, 1.694, 23.771], [0.957, 5.194, 23.767], [7.358, 10.444, 23.337], [5.928, 8.835, 18.379], [9.782, 10.376, 18.034], [0.638, 3.444, 21.95], [2.111, 10.44, 23.346], [6.211, 8.69, 23.76], [0.639, 10.441, 21.963], [7.389, 1.81, 17.163], [5.763, 6.31, 16.511], [6.205, 5.193, 23.758], [1.385, 2.026, 16.247], [8.647, 5.201, 23.699], [9.004, 3.408, 19.588], [5.654, 3.402, 19.365], [7.361, 8.677, 19.809], [2.023, 5.596, 19.233], [2.11, 6.936, 23.339], [0.448, 8.695, 18.469], [4.677, 8.702, 20.064], [4.769, 1.694, 22.238], [9.861, 8.878, 20.166], [6.207, 1.699, 23.762], [7.352, 2.018, 19.382], [6.844, 5.165, 15.387], [4.778, 8.688, 22.236], [0.624, 1.532, 17.994], [5.885, 10.443, 21.952], [7.151, 10.419, 17.928], [2.11, 3.44, 23.337], [5.892, 6.938, 21.938], [4.586, 5.13, 20.145], [6.97, 2.225, 13.161], [6.398, 1.875, 10.651], [4.252, 4.298, 11.14], [5.69, 8.816, 11.181], [4.321, 6.355, 14.934], [8.417, 8.185, 14.803], [10.325, 7.782, 15.11], [2.07, 1.594, 19.548], [0.429, 5.292, 17.319], [0.383, 5.901, 14.418], [3.881, 2.605, 16.14], [6.439, 4.174, 13.682], [6.793, 10.13, 13.999], [6.038, 8.342, 16.007], [4.429, 10.184, 17.916], [3.136, 8.92, 16.246], [0.089, 1.185, 14.158]]}, "structure_after_r2SCAN": {"cell_angstrom": [10.5, 10.5, 29.0], "elements": "Si Si Si O Si O Si O O O O Si Si Si Si O O Si O Si Si O O Si O Si O O Si O O Si O Si O Si Si O Si Si Si O O O O O O O O Si O O O O Si O O O O O O O O O O O O O O O O O O Hf Hf O O O O O O O O O Hf O O O O O O O O Hf O O O Hf O Hf O O Hf O Hf Hf Hf O O O Hf O O Hf Hf O O Hf O O Hf Hf O O O Hf Hf O O Hf Hf O Hf O O O O Hf Hf O O Hf O O O Sr O Sr O O In O Sr O Sr In O O O Sr Sr", "tags": "10111100011101110101110110100110100001000111000001010100100100000101011121111211211122212221211122121122112222222211222211212111121121211212122111111111111111111", "positions_angstrom": [[4.494, 7.208, 13.519], [4.583, 10.281, 6.149], [4.348, 5.818, 10.605], [9.642, 0.192, 12.228], [6.959, 8.626, 14.47], [8.304, 3.964, 10.133], [7.96, 3.932, 8.535], [3.571, 0.845, 5.391], [2.392, 4.998, 7.653], [4.339, 3.632, 13.603], [5.63, 6.506, 9.781], [8.626, 5.245, 11.168], [2.43, 1.911, 5.908], [3.109, 0.741, 11.369], [3.316, 3.698, 12.354], [2.798, 0.706, 9.79], [4.439, 0.126, 7.752], [0.83, 5.785, 12.809], [9.932, 1.533, 7.407], [7.136, 1.142, 14.217], [9.066, 10.169, 10.865], [4.355, 6.599, 12.026], [4.771, 2.489, 8.93], [1.9, 8.763, 12.917], [3.445, 8.47, 13.478], [3.667, 1.329, 8.553], [3.118, 6.343, 9.755], [2.744, 3.464, 5.48], [8.448, 7.494, 6.706], [1.058, 9.249, 14.208], [2.116, 10.067, 11.985], [3.612, 7.319, 6.436], [7.492, 9.864, 10.785], [7.721, 10.218, 5.967], [0.664, 5.128, 5.787], [2.115, 6.365, 8.484], [6.062, 6.389, 8.174], [6.045, 1.5, 15.358], [2.249, 4.91, 6.028], [8.604, 1.15, 8.261], [9.87, 1.815, 5.803], [2.069, 4.728, 12.611], [1.314, 7.331, 12.35], [8.724, 6.566, 10.214], [9.361, 3.34, 5.466], [0.924, 1.578, 5.339], [7.606, 2.42, 8.076], [9.434, 7.773, 7.984], [8.337, 8.736, 5.665], [9.868, 7.488, 9.492], [4.711, 6.505, 7.314], [2.678, 2.206, 12.058], [7.852, 10.403, 7.58], [9.974, 8.893, 10.272], [9.651, 4.77, 6.21], [9.295, 4.494, 7.782], [0.718, 6.599, 9.278], [6.132, 10.405, 5.622], [3.072, 6.178, 5.38], [10.091, 5.191, 11.916], [4.128, 8.732, 5.85], [7.008, 7.414, 7.4], [8.808, 6.131, 5.875], [6.715, 4.896, 8.164], [2.352, 7.602, 7.446], [6.019, 7.787, 13.388], [8.712, 0.802, 5.224], [4.646, 0.431, 11.62], [2.51, 1.845, 7.535], [9.069, 0.949, 9.765], [7.378, 5.252, 12.155], [8.504, 1.338, 15.085], [8.749, 1.736, 23.475], [3.517, 6.915, 19.421], [8.557, 10.465, 19.416], [6.878, 6.928, 17.89], [4.328, 7.258, 17.581], [8.719, 3.486, 21.52], [2.246, 8.537, 19.406], [9.252, 2.745, 17.37], [1.065, 8.722, 23.548], [1.883, 10.282, 17.701], [6.171, 3.293, 17.215], [9.838, 5.31, 19.907], [4.874, 5.224, 22.005], [8.753, 8.728, 23.484], [8.716, 10.475, 21.528], [0.738, 3.484, 18.635], [5.994, 3.477, 21.708], [3.504, 1.728, 23.487], [8.722, 6.986, 21.519], [4.766, 1.782, 19.906], [0.749, 6.98, 21.719], [2.575, 3.651, 19.544], [3.821, 3.596, 18.08], [9.634, 7.161, 17.893], [3.505, 8.719, 23.475], [7.463, 6.977, 23.101], [9.909, 1.586, 19.9], [10.129, 5.232, 22.006], [7.468, 4.755, 19.257], [1.238, 7.721, 16.58], [7.458, 3.481, 23.101], [3.47, 6.957, 21.527], [8.366, 6.729, 19.365], [3.335, 10.456, 19.291], [10.129, 8.727, 22.018], [3.464, 10.481, 21.53], [3.465, 3.468, 21.521], [3.503, 5.215, 23.481], [10.13, 1.729, 22.013], [1.062, 1.73, 23.543], [1.06, 5.23, 23.539], [7.461, 10.479, 23.109], [6.021, 8.871, 18.177], [9.874, 10.389, 17.816], [0.742, 3.479, 21.722], [2.214, 10.475, 23.118], [6.314, 8.725, 23.532], [0.743, 10.477, 21.735], [7.493, 1.821, 16.953], [5.782, 6.323, 16.373], [6.308, 5.228, 23.53], [1.468, 2.046, 16.058], [8.75, 5.236, 23.472], [9.115, 3.452, 19.36], [5.764, 3.44, 19.148], [7.455, 8.71, 19.597], [2.112, 5.626, 19.06], [2.213, 6.971, 23.112], [0.558, 8.729, 18.274], [4.772, 8.747, 19.851], [4.873, 1.729, 22.011], [9.946, 8.875, 19.938], [6.311, 1.734, 23.534], [7.463, 2.05, 19.161], [6.778, 5.162, 15.208], [4.881, 8.723, 22.008], [0.705, 1.556, 17.807], [5.988, 10.478, 21.724], [7.244, 10.447, 17.728], [2.213, 3.475, 23.11], [5.995, 6.974, 21.71], [4.699, 5.174, 19.916], [7.033, 2.198, 12.98], [6.413, 1.806, 10.585], [4.222, 4.267, 11.069], [5.612, 8.812, 11.122], [4.258, 6.425, 14.871], [8.429, 8.071, 14.603], [10.318, 7.785, 15.112], [2.172, 1.625, 19.34], [0.627, 5.306, 17.111], [0.407, 5.91, 14.366], [3.961, 2.5, 16.005], [6.428, 4.101, 13.555], [6.876, 10.091, 13.804], [6.089, 8.367, 15.849], [4.522, 10.236, 17.706], [3.224, 8.955, 16.063], [0.199, 1.195, 13.998]]}, "run_times": ["melt and quench of 2 cells with the learned potential PET-MAD, 64 runs (161 atoms): 3,834 to 8,552 s each on 4 vCPUs (AMD EPYC).", "r²SCAN relaxation, 128 runs (161 atoms): 103 to 1,333 s each on 16 vCPUs (AMD EPYC, Intel Xeon).", "HSE06 single point, 4 runs (161 atoms): 414 to 574 s each on 16 vCPUs (AMD EPYC)."]}